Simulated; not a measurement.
{"formula": "Cu2MgSnTe4", "space_group": "Pmn2_1", "property": "band gap", "method": {"name": "HSE06, without phonons or spin–orbit coupling, but for the values that name the coupling", "program": "dft", "known_error": "In our tests on 80 compounds of Cu or Ag, HSE06 missed the measured gap by 0.35 eV on average, and was usually too narrow."}, "notes": ["HSE06's band edges were sought on its k-mesh, at points where the ground state's bands lie at or near their edges, and where its own levels pointed to a narrower gap. So a place that symmetry doesn't fix is usually taken from those bands, and is only rough.", "The change that spin–orbit coupling makes to the gap is from HSE06 made self-consistent with it.", "Coordinates of k are in the reciprocal axes of the conventional cell."], "values": {"band_gap_eV": 0.99, "gap_type": "indirect", "valence_top_at": "Γ", "conduction_bottom_at": "near k = (0, 0, 0.34)", "least_direct_gap_eV": 1.03, "least_direct_gap_at": "Γ", "band_gap_with_spin_orbit_eV": 0.77, "gap_type_with_spin_orbit": "indirect, but nearly direct", "least_direct_gap_with_spin_orbit_eV": 0.8}, "structure": {"cell": {"a": 8.724, "b": 7.537, "c": 7.184}, "sites": [["Cu", "4b", 0.2505, 0.1677, 0], ["Mg", "2a", 0, 0.662, 0.0028], ["Sn", "2a", 0, 0.3326, 0.502], ["Te", "2a", 0, 0.3082, 0.1133], ["Te", "2a", 0, 0.6863, 0.6146], ["Te", "4b", 0.2495, 0.8534, 0.1428]], "relaxed_in": "r²SCAN+rVV10", "starting_structure": "a calculated one from the Open Quantum Materials Database"}, "ground_state": {"method": "r²SCAN+rVV10", "program": "dft", "energy_above_hull_meV_per_atom": 35, "band_gap_eV": 0.46, "band_gap_with_spin_orbit_eV": 0.32, "magnetic_order": "none"}, "notes_on_the_results": {"notes": ["At their nearest, the two edges' k-points lie 0.30 Å⁻¹ apart.", "The coupling changes the ground state's gap by at most a third, and on average narrows its direct gaps by under a third of the least one, so the bands are taken not to be inverted by it."]}, "run_times": {"this_property": ["HSE06 single point with band energies (16 atoms, 36 k-points, bands at 5 k-points): 35 s on 32 vCPUs (AMD EPYC).", "HSE06 single point with band energies, 2 runs (16 atoms): 26 s (8 k-points, bands at 3 k-points) and 46 s (3×3×3 k-mesh, bands at 6 k-points) on 16 vCPUs (AMD EPYC).", "HSE06 single point (16 atoms, 36 k-points): 27 s on 32 vCPUs (AMD EPYC).", "HSE06 single point (16 atoms, 3×3×3 k-mesh): 31 s on 16 vCPUs (AMD EPYC).", "HSE06+SOC single point with band energies (16 atoms, 3×3×3 k-mesh, bands at 1 k-point): 2.5 min on 32 vCPUs (AMD EPYC).", "Together these used 2.3 vCPU-hours."]}}